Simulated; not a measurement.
{"formula": "Ni2HfSi", "space_group": "P6_3/mmc", "property": "phonon-limited electrical resistivity", "method": {"name": "An attempt at harmonic phonons and their coupling to each spin's electrons by linear response in PBEsol, without spin–orbit coupling", "program": "dft", "known_error": "It leaves out magnons and disorder of the spins, and in our tests it gave 0.24 to 0.79 times the measured resistivities of seven magnets that are ordered at 300 K, and Fe's current a polarisation of 21%, against 77% measured in a film (arXiv:2412.20531)."}, "notes": ["It's in PBEsol since we don't run r²SCAN's linear response on magnets."], "caution": "The crystal's structure or ground state is in some doubt; see the notes after the results.", "structure": {"cell": {"a": 3.933, "c": 8.043}, "sites": [["Ni", "4f", "1/3", "2/3", 0.5814], ["Hf", "2c", "1/3", "2/3", 0.25], ["Si", "2a", 0, 0, 0]], "relaxed_in": "r²SCAN", "starting_structure": "a calculated one from the Alexandria database"}, "values": {"resistivity_300K_microohm_cm": null}, "ground_state": {"method": "r²SCAN", "program": "dft", "energy_above_hull_meV_per_atom": 44, "magnetic_order": "ferromagnetic", "kind_of_order_is_decided_in_this_method": false}, "notes_on_the_results": {"notes": ["No value is given. PBEsol loses its moments, so the response would be of another state than the ground state's. Either state may be the real one.", "The remaining notes are on the crystal's structure and ground state.", "The magnetic order is undecided, since the lowest states are too close to rank with confidence. DFT often gives a metal weak moments that the real one lacks, so this one's may not be real."]}, "run_times": {"this_property": ["PBEsol single point, 3 runs (8 atoms): from 9 s (108 k-points, spin-polarised) to 28 s (1,183 k-points, spin-polarised) on 4 vCPUs (Intel Xeon), summing to 54 s.", "PBEsol relaxation (8 atoms, 500 k-points, 7 steps): 20 s on 4 vCPUs (Intel Xeon).", "Together these used 4.9 vCPU-minutes."]}}